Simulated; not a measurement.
{"formula": "HfTe3", "space_group": "P2_1/m", "property": "lattice thermal conductivity", "of": {"temperature_K": 300}, "method": {"name": "the phonons' Boltzmann equation with three-phonon, four-phonon and isotope scattering but none by electrons, and wave-like tunnelling between branches, on forces from r²SCAN+rVV10", "program": "The DFT code, phono3py 4.13 and FourPhonon 1.3, with our own scripts for the force constants", "known_error": "In our test on six metals, against the lattice's part in published calculations that have the electrons' scattering, three came within 15% and three were about 2 to 4 times too high, and four carbides and nitrides that we checked for their high values were 4 to 9 times too high."}, "notes": ["The conductivity is a mean over directions, for the perfect lattice as it is at 0 K, whether or not that survives to this temperature.", "The force constants were fitted to the forces in 178 randomly displaced supercells, without the long-range forces of Born charges, which need a gap.", "Across weak bonds the value is the least sure: in three layered crystals, other random supercells moved it by 11 to 24%, and the ratio of the best direction to the worst by up to 37%.", "The strongest bonds set the cubic forces' share, which says little of a loosely held atom.", "The carriers' medians are weighted by the heat that each mode carries, and that of the free path needn't be the product of the other two. These medians follow whichever modes still carry the heat, so more scattering can raise them.", "The carriers' speed along a direction is only its part that way, and the figures that name no direction are of the mean.", "Branches are counted from the lowest at each wavevector.", "The phonons' mesh has 1,309 wavevectors, and a listed mode's share of the heat is that of all its equivalent wavevectors together. The modes nearest Γ also stand for the longer waves that the mesh misses, so their shares, and those of the lowest frequencies, depend on the mesh.", "Tunnelling between branches is in the conductivity, and is left out of the shares of the heat and of the medians. Tunnelling isn't calculated again for any figure in grains, with one isotope or without four-phonon scattering.", "The grains' walls are taken to scatter every phonon.", "The heat capacity and the diffusivity too are the vibrations' alone.", "The supercells' electrons are smeared by 0.2 eV, which weakens any anomaly that comes from the Fermi surface.", "Wavevectors q are in the reciprocal axes of the conventional cell.", "The values leave out spin–orbit coupling."], "caution": "Some of these results are doubtful; see the notes after them.", "structure": {"cell": {"a": 5.891, "b": 3.918, "c": 10.19, "beta": 98.04}, "sites": [["Hf", "2e", 0.2103, 0.25, 0.3334], ["Te", "2e", 0.0718, 0.25, 0.8291], ["Te", "2e", 0.5927, 0.25, 0.8346], ["Te", "2e", 0.7367, 0.25, 0.4487]], "relaxed_in": "r²SCAN+rVV10", "starting_structure": "a calculated one from the Materials Project"}, "values": {"conductivity_W_per_m_K": 3.7, "conductivity_by_axis_W_per_m_K": {"a": 3.9, "b": 6.4, "c": 0.85}, "principal_conductivities_W_per_m_K": [0.8, 3.9, 6.4], "isotopically_pure_conductivity_W_per_m_K": 3.7, "conductivity_in_100_nm_grains_W_per_m_K": 2.6, "lattice_thermal_diffusivity_mm2_per_s": 2.6, "isochoric_heat_capacity_MJ_per_m3_K": 1.39, "heat_carriers": {"median_free_path_nm": 30, "median_speed_km_per_s": 1.7, "median_lifetime_ps": 17, "percent_of_heat_capacity_that_carries_half_the_heat": 2.7}, "heat_carriers_along_the_best_direction": {"median_speed_km_per_s": 1.4, "median_lifetime_ps": 16, "percent_of_heat_capacity_that_carries_half_the_heat": 2.3}, "heat_carriers_along_the_worst_direction": {"median_speed_km_per_s": 0.99, "median_lifetime_ps": 74, "percent_of_heat_capacity_that_carries_half_the_heat": 0.1}, "frequency_below_which_heat_is_carried_cm-1": {"50%": 40, "90%": 93}, "percent_of_heat_by_frequency_cm-1": {"0 to 20": 19, "20 to 40": 31, "40 to 60": 20, "60 to 80": 15, "80 to 100": 7, "100 to 120": 4, "over 120": 4}, "percent_of_heat_by_branch": {"1": 26, "2": 23, "3": 20, "4": 6, "5": 3, "6": 3, "7 to 24": 20}, "modes_that_carry_the_most_heat": [{"branch": 3, "at": "q = (0, 1/17, 0)", "equivalent_wavevectors": 2, "frequency_cm-1": 17, "speed_km_per_s": 3.3, "lifetime_ps": 110, "percent_of_heat": 1.9}, {"branch": 3, "at": "q = (0, 1/17, 1/7)", "equivalent_wavevectors": 4, "frequency_cm-1": 19, "speed_km_per_s": 2.9, "lifetime_ps": 61, "percent_of_heat": 1.2}, {"branch": 2, "at": "q = (0, 1/17, 1/7)", "equivalent_wavevectors": 4, "frequency_cm-1": 12, "speed_km_per_s": 1.7, "lifetime_ps": 170, "percent_of_heat": 1.2}, {"branch": 2, "at": "q = (1/11, 0, 0)", "equivalent_wavevectors": 2, "frequency_cm-1": 7, "speed_km_per_s": 1.4, "lifetime_ps": 320, "percent_of_heat": 1.0}, {"branch": 3, "at": "q = (1/11, 1/17, 0)", "equivalent_wavevectors": 4, "frequency_cm-1": 22, "speed_km_per_s": 3.3, "lifetime_ps": 34, "percent_of_heat": 0.9}, {"branch": 3, "at": "q = (0, 0, 1/7)", "equivalent_wavevectors": 2, "frequency_cm-1": 12, "speed_km_per_s": 2.3, "lifetime_ps": 120, "percent_of_heat": 0.9}, {"branch": 3, "at": "q = (1/11, 1/17, −1/7)", "equivalent_wavevectors": 4, "frequency_cm-1": 23, "speed_km_per_s": 3.0, "lifetime_ps": 37, "percent_of_heat": 0.8}, {"branch": 1, "at": "q = (0, 1/17, 0)", "equivalent_wavevectors": 2, "frequency_cm-1": 7, "speed_km_per_s": 1.4, "lifetime_ps": 270, "percent_of_heat": 0.8}], "heat_capacity_weighted_anharmonic_linewidth_percent_of_frequency": 1.5, "cubic_forces_at_classical_thermal_displacements_percent_of_harmonic": 19, "four_phonon_percent_of_heat_carrying_phonons_scattering": 5, "tunnelling_percent_of_conductivity": 2}, "ground_state": {"method": "r²SCAN+rVV10", "program": "dft", "energy_above_hull_meV_per_atom": 13, "magnetic_order": "none"}, "notes_on_the_results": {"notes": ["Its phonons live so long that scattering by electrons, which is left out, may well dominate. So the conductivity may be several times too high, and fall too fast with temperature.", "The direction of the lowest principal value lies along the normal to a and b.", "In r²SCAN+rVV10 the crystal has no gap, or one of under 0.1 eV. Heat that electrons carry, which is most of a good metal's, is left out, and so is their scattering of phonons. In our test, InAs, InSb and black phosphorus, whose calculated gaps are under 0.1 eV, came within 13% of their measured conductivities. Cu, TiC and θ-TaN came within 15% of the lattice's part in published calculations that have that scattering, but W was 4 times as high. Al was about 2 to 3.5 times as high as published even without it. TiN, HfN, TaC and NbC, which were checked for their high values, were 4 to 9 times as high as published lattice parts.", "The conductivity would be 6% higher without four-phonon scattering, and 4% lower in the relaxation-time approximation.", "Our own correction for the longest sound waves, which phono3py's mesh samples poorly, gives 7% of the conductivity.", "A separate calculation of its harmonic spectrum, by frozen waves, found no imaginary mode at its own wavevectors."]}, "run_times": {"this_property": ["Drawing of randomly displaced supercells: 1 s on 4 vCPUs (AMD EPYC).", "r²SCAN+rVV10 single point, 182 runs: from 23 s (24 atoms, 36 k-points) to 1.9 min (40 atoms, 54 k-points) on 16 vCPUs, summing to 3.1 h.", "phono3py and FourPhonon, phonon Boltzmann transport with three-phonon scattering and randomly sampled four-phonon processes, after a fit of force constants to given forces (8 atoms, 1,309 three-phonon q-points): 5.1 min on 16 vCPUs (AMD EPYC).", "Together these used 50 vCPU-hours."]}}